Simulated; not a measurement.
{"formula": "LiCaMgSiN3", "space_group": "C2/m", "property": "Seebeck coefficient against doping and temperature", "of": {"carriers": "electrons"}, "method": {"name": "Boltzmann equation at a constant relaxation time, on r²SCAN's bands with spin–orbit coupling", "program": "The DFT code and BoltzTraP2 26.3.1", "known_error": "In our only tests with gaps over 1 eV in r²SCAN, on three oxides and TiCoSb, whose gaps reach 2.2 eV, it fell short of all 14 measured coefficients, typically by a third."}, "notes": ["BoltzTraP2 interpolated the bands from 306 k-points that symmetry leaves distinct, and misses further points near the edges by about 1 meV.", "Each mass is that of one parabolic band with as many electrons and the same conductivity or Seebeck coefficient.", "The values without an axis are for grains of all orientations side by side. In so low a symmetry the axes are the conductivity's principal ones, which are found anew at each doping and temperature.", "While one sign of carrier conducts, the coefficient depends on how the relaxation time changes with energy, and not on its length. The second set of values has scattering in proportion to the density of states, which in doped crystals missed measurements by more, nearly always falling short, and sometimes had the wrong sign.", "The highest power factor is sought among the dopings of 10¹⁷ to 10²¹ per cm³ that give the coefficient the carriers' own sign, and leave the Fermi level within 0.5 eV of the gap.", "Doping only moves the Fermi level in the static crystal's bands, which is crude at 10²¹ per cm³. Phonon drag and polarons are left out, and whether the crystal can be so doped or so heated isn't calculated.", "The remaining notes are on the crystal's structure and ground state.", "The gap in r²SCAN is typically 20 to 30% too narrow, by our tests."], "structure": {"cell": {"a": 5.55, "b": 9.82, "c": 5.984, "beta": 97.03}, "sites": [["Li", "4i", 0.1804, 0, 0.41], ["Ca", "4g", 0, 0.1804, 0], ["Mg", "4h", 0, 0.2648, 0.5], ["Si", "4i", 0.37, 0, 0.8216], ["N", "4i", 0.3081, 0, 0.1102], ["N", "8j", 0.2464, 0.3549, 0.3103]], "relaxed_in": "r²SCAN", "starting_structure": "a calculated one from the Materials Project"}, "values": {"net_doping_per_cm3": [1e+18, 1e+19, 1e+20, 1e+21], "seebeck_coefficient_microvolt_per_K": {"300 K": [-572, -374, -184, -56], "600 K": [-660, -462, -267, -102], "900 K": [-712, -513, -317, -136]}, "seebeck_coefficient_with_scattering_by_density_of_states_microvolt_per_K": {"300 K": [-534, -337, -149, -21], "600 K": [-610, -412, -217, -52], "900 K": [-656, -457, -261, -81]}, "seebeck_coefficient_by_axis_microvolt_per_K": {"best conducting": {"300 K": [-570, -372, -182, -54], "600 K": [-657, -459, -264, -100], "900 K": [-708, -510, -314, -134]}, "second": {"300 K": [-566, -368, -179, -57], "600 K": [-652, -454, -261, -102], "900 K": [-706, -508, -312, -136]}, "third": {"300 K": [-613, -415, -219, -68], "600 K": [-703, -505, -307, -114], "900 K": [-745, -546, -348, -150]}}, "conductivity_over_relaxation_time_1e18_per_ohm_m_s": {"300 K": [0.027, 0.27, 2.7, 25], "600 K": [0.026, 0.26, 2.5, 23], "900 K": [0.023, 0.23, 2.3, 21]}, "conductivity_over_relaxation_time_by_axis_1e18_per_ohm_m_s": {"best conducting": {"300 K": [0.058, 0.58, 5.7, 50], "600 K": [0.054, 0.54, 5.3, 47], "900 K": [0.049, 0.49, 4.8, 42]}, "second": {"300 K": [0.018, 0.18, 1.8, 16], "600 K": [0.017, 0.17, 1.6, 15], "900 K": [0.015, 0.15, 1.4, 13]}, "third": {"300 K": [0.0047, 0.048, 0.53, 7.6], "600 K": [0.0063, 0.064, 0.66, 7.3], "900 K": [0.007, 0.07, 0.7, 6.9]}}, "fermi_level_above_the_conduction_band_bottom_eV": {"300 K": [-0.11, -0.05, 0.02, 0.18], "600 K": [-0.27, -0.15, -0.03, 0.17], "900 K": [-0.46, -0.28, -0.1, 0.14]}, "conductivity_mass_in_electron_masses": {"300 K": [1.0, 1.0, 1.0, 1.1], "600 K": [1.1, 1.1, 1.1, 1.2], "900 K": [1.2, 1.2, 1.2, 1.4]}, "seebeck_mass_in_electron_masses": {"300 K": [1.8, 1.8, 1.8, 1.9], "600 K": [1.8, 1.8, 1.8, 1.8], "900 K": [1.8, 1.8, 1.8, 1.8]}, "highest_power_factor_over_relaxation_time_1e10_W_per_m_K2_s": {"300 K": 9.5, "600 K": 26, "900 K": 39}, "doping_at_that_power_factor_per_cm3": {"300 K": 2e+20, "600 K": 5e+20, "900 K": 7e+20}, "seebeck_coefficient_at_that_power_factor_microvolt_per_K": {"300 K": -142, "600 K": -142, "900 K": -161}, "gap_of_these_bands_eV": 3.46}, "ground_state": {"method": "r²SCAN", "program": "dft", "energy_above_hull_meV_per_atom": 3, "magnetic_order": "none"}, "notes_on_the_results": {"notes": ["The bands have a gap of 3.46 eV, against a gap of 3.46 eV without spin–orbit coupling.", "Within 0.3 eV of their bottom, the conduction bands have minima at the zone-boundary point k = (0, 1, 0) (one valley) and at Γ (one valley, 0.12 eV higher). Here k is in the reciprocal axes of the conventional cell. Valleys with a barrier of under 15 meV between them count as one."]}, "run_times": {"this_property": ["r²SCAN+SOC single point with band energies, 3 runs (14 atoms, 60 k-points): from 15 s (bands at 77 k-points) to 34 s (bands at 217 k-points) on 16 vCPUs (AMD EPYC), summing to 64 s.", "BoltzTraP2, band interpolation and Boltzmann transport (14 atoms, 9 bands, 306 irreducible k-points): 10 s on 4 vCPUs (Intel Xeon).", "BoltzTraP2, band interpolation and search for valleys (14 atoms, 9 bands, 306 irreducible k-points): 5 s on 4 vCPUs (Intel Xeon).", "Together these used 18 vCPU-minutes."]}}